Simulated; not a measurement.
{"property": "adsorption energy", "adsorbate": "N", "adsorbate_name": "nitrogen atom", "adsorbate_formula": "N", "surface": "bare monoclinic HfO₂(-111)", "series": ["Adsorption of single atoms on bare monoclinic HfO₂(-111), changing the element", "Adsorption of NHx on bare monoclinic HfO₂(-111), changing the number of H", "Adsorption of N on bare oxides, changing the oxide", "Adsorption of N on bare HfO₂, changing its form and face", "Adsorption of N on monoclinic HfO₂(-111), changing how the surface is ended"], "definition": "The energy of the slab with one adsorbate, less those of the relaxed clean slab and the free adsorbate, so that a negative one means binding. It has no zero-point, thermal or spin–orbit term.", "method": "Plane-wave PAW DFT, with a dipole correction and Gaussian smearing of 0.01 eV, extrapolated to none. r²SCAN+rVV10 relaxed the slabs at a cutoff of 570 eV with the Γ point. rev-vdW-DF2, RPBE-D3, HSE06-D3 and ωB97M-V are self-consistent single points on those structures, at 510 eV (570 for ωB97M-V). D3 is the dftd3 library's, with zero damping for RPBE and Becke–Johnson damping for HSE06. The free adsorbate is in a box, at Γ. The DFT code's cutoffs are the middle of a smooth edge, and its single points have its search for lower electronic states. Its runs with the adsorbate are spin-polarised, with the total moment held.", "slab": "The slab was cut from the bulk crystal, with 3 trilayers, of which the lowest is held. Its back is bare and relaxed. Its cell has 72 O and 36 Hf, and one adsorbate on one side, which is 0.76 per nm².", "search": "The learned potential PET-MAD with D3 proposed poses from 64 starts and 8 further moves. DFT took a few steps in 20 trials, starting with 1 or 3 unpaired electrons, and went on to relax 2. The search didn't look for reactions with the surface or for sites beneath it, which may lie lower. Starts were put in contact, so a barrier may lie between the gas and a structure here.", "known_errors": "Against 25 measured energies of small molecules on bare MgO, TiO₂ and ZnO, r²SCAN+rVV10 passed our check. It missed them by 0.12 eV on average (20% of their mean), always binding too strongly, and changes between like cases by 0.08 eV (23%). The other methods' errors in the energies were 9% in rev-vdW-DF2, 17% in RPBE-D3, 24% in HSE06-D3 and 19% in ωB97M-V. None of those adsorbates was a radical or a reactive fragment, so this case counts as unchecked. In 76 adsorptions of molecules on silicon and, less often, its oxide and nitride, mostly weak ones, the mean differences from our values corrected to CCSD(T) were 8% (0.05 eV) for r²SCAN+rVV10, 10% for rev-vdW-DF2, 12% for ωB97M-V, 15% for RPBE-D3 and 17% for HSE06-D3. In 70 random cases, two searches that were at least as thorough as this one differed by over 0.05 eV in five (by up to 1.2 eV, or about 50%), and in a sixth only one of them found a minimum with the molecule whole. So a lower structure is missed in a few per cent or more. In 25 cases, 1.3 to 2 times the area moved the energy by 0.02 eV on average (1%), and 0.19 at most. In 27 cases on nine crystalline faces, a slab half as thick again moved it by 0.01 eV on average (1%) and 0.08 at most, but on rutile TiO₂(110) the thickness moved it by up to 0.3 eV (12%).", "adsorption_energy_eV": {"r²SCAN+rVV10": -1.96, "rev-vdW-DF2": -2.31, "RPBE-D3": -2.12, "HSE06-D3": -2.05, "ωB97M-V": -1.81}, "the_same_from_half_of_N2_eV": {"r²SCAN+rVV10": 2.84, "rev-vdW-DF2": 2.84, "RPBE-D3": 2.94, "HSE06-D3": 2.86, "ωB97M-V": 3.19}, "in_r²SCAN+rVV10": {"geometry": {"about": "A bond here is a distance within 0.4 Å of the sum of two covalent radii, or 0.3 Å with H.", "binding": "It is bonded to 2 Hf and 1 O of the surface. Within the slab 1 Hf–O bond opened.", "bonds_to_the_surface": {"adsorbate N to surface Hf (which had bonds to 7 O)": {"ang": [2.07], "bond_index_ICOBI": [0.83]}, "adsorbate N to surface Hf (which had bonds to 6 O)": {"ang": [2.21], "bond_index_ICOBI": [0.48]}, "adsorbate N to surface O (which had bonds to 2 Hf)": {"ang": [1.31], "bond_index_ICOBI": [1.39]}}, "height_of_its_lowest_N_over_the_outermost_O_ang": -0.14, "largest_move_in_the_slab_but_for_H_ang": {"O": 1.36}, "shortest_distance_to_its_periodic_images_ang": 11.87}, "parts_of_the_energy_eV": {"straining_the_slab": 3.6, "joining_the_two_in_those_shapes": -5.56}, "rVV10's_term_within_the_whole_eV": -0.09, "bader_charges_e": {"net_on_the_adsorbate's_atoms": -0.56, "at_its_closest_bonds_before_and_after": {"surface Hf (which had bonds to 7 O)": [2.69, 2.66], "surface Hf (which had bonds to 6 O)": [2.69, 2.63], "surface O (which had bonds to 2 Hf)": [-1.25, -0.61]}}, "shift_of_the_vacuum_level_on_adsorption_eV": 0.21, "moments_muB": {"free_adsorbate": 3.0, "clean_slab": 0.0, "slab_with_the_adsorbate": 1.0, "of_which_on_the_adsorbate_by_hirshfeld": 0.51, "largest_on_an_atom_of_the_slab": {"O": 0.32}}, "vibrations": {"about": "Harmonic and unscaled. The slab is fixed but for atoms bonded to the adsorbate (unless 6.5 or more times as heavy as their partner), so some modes are partly the slab's. The zero-point change is with all of it fixed. The adsorbed list has only modes with over 12% of their kinetic energy on the adsorbate. Modes against the surface are rough, and those under 100 cm⁻¹ aren't listed.", "adsorbed_per_cm": [1310], "change_of_zero_point_energy_on_adsorption_eV": 0.11}, "other_relaxed_structures": [{"binding": "It is bonded to 1 Hf and 1 O of the surface.", "closest_bonds": ["adsorbate N to surface Hf (which had bonds to 6 O), 2.11 Å", "adsorbate N to surface O (which had bonds to 2 Hf), 1.38 Å"], "energy_from_the_same_zero_eV": -1.57}], "structure": {"about": "In Å, from the slab's nearest atom, with z along the outward normal.", "cell_ang": [[11.87, 0.0, 0.0], [-4.945, 11.033, 0.0], [0.0, 0.0, 26.0]], "adsorbate": ["N 0.89 -0.51 -0.81"], "nearest_atoms_of_the_slab": ["O 0.00 0.00 0.00", "Hf 1.86 -1.32 -2.45", "Hf -0.81 0.42 -1.89", "O 0.20 -0.44 -3.48", "O 0.66 -2.96 -2.07", "O 0.53 2.03 -2.00", "O 3.75 -1.41 -1.49", "O -1.95 -1.50 -1.59", "O 2.87 0.59 -2.95", "Hf 2.45 2.60 -2.46"]}}, "orbital_levels_from_the_vacuum_eV": {"about": "A thin slab's edges differ from a thick crystal's, and may be those of either face. An empty level within 1.2 eV of the vacuum is left out.", "r²SCAN+rVV10": {"clean_slab_over_the_whole_zone": {"highest_filled": -6.84, "lowest_empty": -2.36}, "free_adsorbate": {"highest_filled": -8.85, "lowest_empty": -3.11}, "clean_slab_on_the_mesh": {"highest_filled": -6.86, "lowest_empty": -2.3}, "with_the_adsorbate_on_the_mesh": {"highest_filled": -5.53, "lowest_empty": -3.75, "shares_of_those_on_the_adsorbate": [0.43, 0.41]}}, "HSE06": {"clean_slab_over_the_whole_zone": {"highest_filled": -7.52, "lowest_empty": -1.91}, "free_adsorbate": {"highest_filled": -9.79, "lowest_empty": -2.74}, "with_the_adsorbate_on_the_mesh": {"highest_filled": -6.11, "lowest_empty": -3.17, "shares_of_those_on_the_adsorbate": [0.45, 0.39]}}}, "runs_below": "They are those on the slab with its adsorbate, and any that ran out of memory. The references' had like inputs, and are left out with their warnings. The first steps were stopped after six on purpose, which the DFT code can call a failure.", "run_times": ["search for poses with the learned potential PET-MAD-S 1.6.0 and D3 (109 atoms): 582 s on 16 vCPUs (AMD EPYC).", "r²SCAN+rVV10 first steps from several poses in the DFT code, 5 runs (109 atoms): 767 to 1,064 s each on 8 vCPUs (AMD EPYC).", "r²SCAN+rVV10 relaxation (109 atoms): 188 s on 8 vCPUs (AMD EPYC).", "r²SCAN+rVV10 forces at displaced structures, for vibrations, in the DFT code (109 atoms): 1,173 s on 8 vCPUs (AMD EPYC).", "r²SCAN+rVV10 single point, 2 runs (109 atoms): 252 to 560 s each on 8 vCPUs (AMD EPYC).", "rev-vdW-DF2 and RPBE single points (109 atoms): 414 s on 8 vCPUs (AMD EPYC).", "HSE06 single point (109 atoms): 28 s on one H200.", "ωB97M-V single point (109 atoms): 80 s on one H200."]}